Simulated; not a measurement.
{"formula": "AgCd2AlS4", "space_group": "I-42m", "property": "point defect", "of": {"defect": "S vacancy"}, "method": {"name": "r²SCAN supercell at one k-point, searched from several starting structures in PBEsol, corrected for its size, and set against HSE06's band edges", "program": "VASP 6.6.1, with our DFT code for the band edges and the permittivity, and pydefect 0.10.1 for the correction", "known_error": "Seven anion vacancies' levels were 0.6 eV from measured ones on average; formation energies were 0.5 eV off for Schottky and Frenkel pairs, nearly all in halides, and a like calculation of neutral oxygen vacancies was 0.8 eV off."}, "notes": ["Charges from +2 to −2 were calculated, in a supercell of 48 atoms whose images lie 10.7 Å apart. There, at one mean-value k-point, away from Γ, VASP relaxed 14 defect structures with PBEsol, and then, with r²SCAN, the best at each charge that the defect held. A relaxation stops, often at its first step in the second functional, once it is predicted to gain under 4 meV more in the first or 8 meV in the second, and that gain is counted. One that runs out of steps may have up to 50 meV left. The size correction (after Kumagai and Oba) uses a static permittivity of 8.3 to 8.6 by axis.", "The remaining notes are on the crystal's structure and ground state.", "r²SCAN puts Cu's and Ag's filled d levels too high, so such a compound's gap is typically 0.6 to 1.1 eV too narrow, and can close."], "caution": "Some of these results are doubtful; see the notes after them.", "structure": {"cell": {"a": 5.818, "c": 10.997}, "sites": [["Ag", "2a", 0, 0, 0], ["Cd", "4d", 0, 0.5, 0.25], ["Al", "2b", 0, 0, 0.5], ["S", "8i", 0.2271, 0.2271, 0.3843]], "relaxed_in": "r²SCAN", "starting_structure": "a calculated one, made by putting other elements into a structure from the Materials Project or the Crystallography Open Database and relaxing it with the learned potential PET-OMat"}, "values": {"host_band_gap_eV": 2.47, "stable_charges": [2, 0], "transition_levels": [{"charges": "+2/0", "above_valence_band_eV": 1.04, "below_conduction_band_eV": 1.43}], "formation_energy_with_fermi_level_at_valence_band_top_eV": {"+2": 0.09, "0": 2.17, "-1": 4.7, "-2": 7.72}, "formation_energy_with_fermi_level_in_mid_gap_eV": 2.17, "growth_for_these_energies": {"favours_the_defect": "most", "chemical_potentials_from_elements_at_0_K_eV": {"S": -0.79}, "in_equilibrium_with": ["elemental Ag", "solid CdS from the Materials Project", "solid AgAlS₂ from the Materials Project", "solid CdAl₂S₄ from the Materials Project"]}, "opposite_growth": {"chemical_potentials_from_elements_at_0_K_eV": {"S": 0.0}, "in_equilibrium_with": ["elemental S"], "adds_to_formation_energy_eV": 0.79}}, "ground_state": {"method": "r²SCAN", "program": "our DFT code", "energy_above_hull_meV_per_atom": 0, "magnetic_order": "none"}, "notes_on_the_results": {"notes": ["Aligned by the mean electrostatic potential, HSE06's valence-band top lies 0.52 eV below r²SCAN's, and its conduction-band bottom 0.17 eV above r²SCAN's, whose gap is 1.79 eV with the supercell's settings. Unless it is said below, a deep level stays put while those edges move, so its depth changes by that edge's shift.", "The level (+2/0) takes more than one electron at once (negative U), and there the charge +1 lies 1.13 eV higher. No negative state was found to be stable in the gap (though the crossing (0/−1) lies only 0.06 eV inside the conduction band).", "At a charge of +2, its nearest Al (at first 2.26 Å away) moves about 0.65 Å outwards, its 2 nearest Cd (at first 2.54 Å away) move about 0.7 Å outwards, and its nearest Ag (at first 2.58 Å away) moves about 0.6 Å outwards. At a charge of 0, one Ag atom nearby moves 1.4 Å towards the site, and then has 1 Al at 2.78 Å, 2 Cd at 2.84 Å and 2 S at 2.86 Å.", "At a charge of −2 it or the atoms near it can rearrange, but the best such structure that was found misses being stable by 0.61 eV where it comes nearest: one Cd atom nearby moves 1.3 Å towards the site, and then has 1 Al at 2.67 Å, 3 S at 2.83 to 3.12 Å, 1 Ag at 2.93 Å and 1 Cd at 3.00 Å, while one other Cd atom moves 0.9 Å.", "With the Fermi level at the valence-band top, the formation energy is 2.26 eV at a charge of +1. By these runs that charge is never stable.", "Only the nearest neighbours are listed, so longer bonds may be left out. HSE06 often makes so wide a gap too narrow, by a few tenths of an eV or, in the widest, by over 2 eV, so levels may lie further from one edge or both than is given, and one just inside the true gap may be missed. The edges' error also passes into the formation energies of charged states, and of those with a shallow or localised carrier."]}, "run_times": {"this_property": ["Our DFT code, r²SCAN single point (8 atoms, 75 k-points): 7 s on 4 vCPUs (AMD EPYC).", "Our DFT code, HSE06 single point with band energies (8 atoms, 75 k-points, bands at 2 k-points): 58 s on 16 vCPUs (AMD EPYC).", "Our DFT code, r²SCAN single point with band energies (8 atoms, 5×5×5 k-mesh, bands at 4 k-points): 8 s on 4 vCPUs (AMD EPYC).", "Our DFT code, r²SCAN DFPT Γ-point phonons, permittivity and Born charges with their ground state (8 atoms, 75 k-points, further k-points of its own for the field's response): 75 s on 4 vCPUs (Intel Xeon 6975P-C).", "pydefect, finite-size charge corrections, 15 runs: 2 to 3 s each on 4 vCPUs (AMD EPYC), summing to 33 s.", "Its runs, timed or not, include those on the perfect crystal, and any on an element, but not those behind its hull of competing phases."]}}